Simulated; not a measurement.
{"formula": "GeSi", "space_group": "F-43m", "property": "a dopant's or impurity's charge states, levels and formation energy", "of": {"defect": "Er on Si's site"}, "series": ["Guests on Si's site in GeSi (F-43m)", "Er on Si's site in different crystals"], "results": {"r²SCAN": {"method": {"name": "r²SCAN supercell at one k-point, searched from several starting structures in PBEsol, corrected for its size, and set against HSE06's band edges, with the energies of the states that are stable or nearly so from a larger supercell of 128 atoms at four k-points, with the 4f electrons of Er held in the core, as many as Er³⁺ has", "program": "VASP 6.6.1 for the supercells and the alignment of the band edges, and our DFT code for the host's permittivities, gap in HSE06 and competing phases, with our own scripts for the search, the relaxations and the size correction", "known_error": "As it's run here, 23 levels of single acceptors were 0.20 eV from measured ones on average, or 48% of their mean depth, and mostly too deep. It gave no value for 1 more, which may be the harder ones. The tests of the method as it's run here weren't blind: the calculation, and our rules for which values count, were refined after results on those cases had been seen, though nothing was fitted to them. With earlier builds and no larger supercell, a blind test missed our pass mark on 15 acceptors, whose depths were 0.20 eV from measured ones on average (75% of the mean depth), and mostly too large. Any level at which the 4f shell of Er gains or loses an electron is missing, and so is any charge that needs one. Formation energies were checked only for 8 interstitial 3d metals in Si, and were 0.43 eV (16%) from measured ones on average, and mostly too low.", "formation_energies": "They are VASP's, all raised by 0.02 eV, which is our DFT code's difference from it on single points at a charge of −1, each with its own elements. That is because VASP's PAW files here are lighter."}, "values": {"host_band_gap_in_HSE06_eV": 1.09, "stable_charges": [1, 0, -1], "transition_levels": [{"charges": "+1/0", "above_valence_band_eV": 0.28, "below_conduction_band_eV": 0.82}, {"charges": "0/-1", "above_valence_band_eV": 0.48, "below_conduction_band_eV": 0.61}], "formation_energy_with_fermi_level_at_valence_band_top_eV": {"+1": 1.57, "0": 1.84, "-1": 2.32}, "formation_energy_with_fermi_level_in_mid_gap_eV": 1.77, "growth_for_these_energies": {"chemical_potentials_from_elements_at_0_K_eV": {"Er": 0.0, "Si": 0.0}}, "unpaired_electrons_outside_4f_shells": {"+1": 0, "0": 1, "-1": 0}}, "bader_charges": {"method": "Bader's partition of r²SCAN's density in our DFT code, on VASP's structures and spins, in units of e. They are usually much smaller than formal charges.", "by_the_cell's_charge": {"+1": {"guest": 1.52, "atom_that_it_replaces": 0.35, "nearest_neighbours": [{"element": "Ge", "count": 4, "mean_charge": -0.59, "in_the_perfect_crystal": -0.35}]}, "0": {"guest": 1.56, "atom_that_it_replaces": 0.35, "nearest_neighbours": [{"element": "Ge", "count": 4, "mean_charge": -0.56, "in_the_perfect_crystal": -0.35}, {"element": "Si", "count": 2, "mean_charge": 0.14, "in_the_perfect_crystal": 0.35}]}, "−1": {"guest": 1.59, "atom_that_it_replaces": 0.35, "nearest_neighbours": [{"element": "Ge", "count": 4, "mean_charge": -0.49, "in_the_perfect_crystal": -0.35}, {"element": "Si", "count": 2, "mean_charge": 0.01, "in_the_perfect_crystal": 0.35}]}}}, "second_code": {"method": "Our DFT code repeated the stable states in r²SCAN as single points on VASP's structures and spins, with its own PAW files and its own energies of the elements. It then searched each for a lower electronic state, with the spin free and the atoms held. The structures, the band edges, any change in a larger supercell and any hydrogen-like estimate are taken from the first calculation, so those aren't checked.", "levels_above_valence_band": {"(+1/0)": {"VASP_eV": 0.28, "dft_eV": 0.28, "difference_as_percent_of_the_gap": 0.0}, "(0/−1)": {"VASP_eV": 0.48, "dft_eV": 0.48, "difference_as_percent_of_the_gap": 0.6}}, "formation_energy_from_the_elements_in_mid_gap": {"VASP_eV": 1.75, "dft_eV": 1.77, "difference_as_percent": 1.3}, "search_by_charge": {"+1": "It found no state more than 0.05 eV lower.", "0": "It found no state more than 0.05 eV lower.", "−1": "It found no state more than 0.05 eV lower."}}, "g0w0": {"method": "Our DFT code ran G₀W₀ from r²SCAN, without spin–orbit coupling, on the host's own cell, with a k-mesh of 4×4×4, and on the defect's closed shells, with the supercell's 54 sites and one k-point. A closed shell's quasiparticle gives the level with the atoms held, and our own code corrects that for the cell's size, taking its charge as a point. VASP's energy of the relaxation that follows is added where an electron leaves, and subtracted where one arrives. A level that takes several electrons at once is the mean of its steps. These levels weren't converged in the cell's size or checked against measurements, and a d or f level can depend strongly on the functional from which G₀W₀ starts.", "host's_gap_eV": 1.18, "levels": {"(+1/0)": {"r²SCAN's_level_as_percent_of_HSE06's_gap": 25, "G₀W₀'s_level_above_its_valence_band_eV": 0.36, "as_percent_of_its_gap": 31, "steps": [{"from_charge": 1, "to_charge": 0, "G₀W₀'s_level_with_the_atoms_held_eV": 0.96, "r²SCAN's_relaxation_energy_eV": 0.19, "change_in_a_larger_supercell_eV": -0.41}]}, "(0/−1)": {"r²SCAN's_level_as_percent_of_HSE06's_gap": 44, "G₀W₀'s_level_above_its_valence_band_eV": 0.5, "as_percent_of_its_gap": 42, "steps": [{"from_charge": -1, "to_charge": 0, "G₀W₀'s_level_with_the_atoms_held_eV": 0.37, "r²SCAN's_relaxation_energy_eV": 0.28, "change_in_a_larger_supercell_eV": -0.15}]}}}}, "HSE06": {"method": {"name": "HSE06 supercell at one k-point, with the atoms relaxed from where r²SCAN left them after a search in PBEsol, and corrected for its size, with r²SCAN's changes of energy in a larger supercell of 128 atoms at four k-points, with the 4f electrons of Er held in the core, as many as Er³⁺ has", "program": "Our DFT code, after the semilocal runs in VASP 6.6.1, with our own scripts for the search, the relaxations and the size correction", "known_error": "As it's run here, 22 levels of single acceptors were 0.12 eV from measured ones on average, or 29% of their mean depth. It gave no value for 2 more, which may be the harder ones. The tests of the method as it's run here weren't blind: the calculation, and our rules for which values count, were refined after results on those cases had been seen, though nothing was fitted to them. Any level at which the 4f shell of Er gains or loses an electron is missing, and so is any charge that needs one."}, "values": {"host_band_gap_eV": 1.09, "stable_charges": [1, 0, -1], "transition_levels": [{"charges": "+1/0", "above_valence_band_eV": 0.22, "below_conduction_band_eV": 0.87}, {"charges": "0/-1", "above_valence_band_eV": 0.38, "below_conduction_band_eV": 0.71}], "capture_of_a_carrier": {"check_of_the_relaxation_energy": {"method": "r²SCAN in VASP, on its own structures, corrected for each cell's size", "in_the_first_supercell_at_one_k_point_eV": 0.25, "in_128_atoms_with_four_k_points_eV": 0.21}, "charge_before": 0, "captures": "electron", "zero_phonon_line_eV": 0.71, "relaxation_energy_eV": 0.33, "mean_phonon_energy_meV": 17, "huang_rhys_factor": 18.9, "classical_barrier_to_nonradiative_capture_eV": 0.11, "emission_peak_if_radiative_eV": 0.38, "emission_width_at_300_K_eV": 0.31}}}, "DD-RSH-CAM": {"method": {"name": "DD-RSH-CAM supercell at one k-point, with the atoms relaxed from where r²SCAN left them after a search in PBEsol, and corrected for its size, with r²SCAN's changes of energy in a larger supercell of 128 atoms at four k-points, with the 4f electrons of Er held in the core, as many as Er³⁺ has", "program": "Our DFT code, after the semilocal runs in VASP 6.6.1, with our own scripts for the search, the relaxations and the size correction", "known_error": "As it's run here, 20 levels of single acceptors were 0.53 eV from measured ones on average, or 122% of their mean depth, and mostly too deep. We count that as a miss. It gave no value for 4 more, which may be the harder ones. The tests of the method as it's run here weren't blind: the calculation, and our rules for which values count, were refined after results on those cases had been seen, though nothing was fitted to them. Any level at which the 4f shell of Er gains or loses an electron is missing, and so is any charge that needs one."}, "values": {"host_band_gap_eV": 1.01, "stable_charges": [1, 0, -1], "transition_levels": [{"charges": "+1/0", "above_valence_band_eV": 0.21, "below_conduction_band_eV": 0.8}, {"charges": "0/-1", "above_valence_band_eV": 0.34, "below_conduction_band_eV": 0.66}], "capture_of_a_carrier": {"check_of_the_relaxation_energy": {"method": "r²SCAN in VASP, on its own structures, corrected for each cell's size", "in_the_first_supercell_at_one_k_point_eV": 0.25, "in_128_atoms_with_four_k_points_eV": 0.21}, "charge_before": 0, "captures": "electron", "zero_phonon_line_eV": 0.66, "relaxation_energy_eV": 0.31, "mean_phonon_energy_meV": 16, "huang_rhys_factor": 19.7, "classical_barrier_to_nonradiative_capture_eV": 0.1, "emission_peak_if_radiative_eV": 0.35, "emission_width_at_300_K_eV": 0.3}}}}, "formation_energy_from_the_elements_in_mid_gap": {"about": "The guest comes from its element at 0 K, and any atom that it replaces returns to its own, so no compound limits their chemical potentials. The Fermi level is in the middle of HSE06's gap, and each method has its own lowest charge there. The elements have r²SCAN's structures and magnetic orders in each method, but for weak moments and moves worth under 0.05 eV, and any change that r²SCAN found in a larger supercell is added in each. Unless it's noted otherwise, the r²SCAN and rev-vdW-DF2 values are VASP's, shifted by our DFT code's difference from it on single points in r²SCAN. The HSE06 value comes from the same code and supercells as its levels, with no dispersion forces. The rev-vdW-DF2 value comes from single points in VASP on r²SCAN's structures and spins, at each charge within 0.5 eV of the lowest in r²SCAN. HSE06's and rev-vdW-DF2's formation energies haven't been checked against measurements. The 4f electrons of Er are held in the core, in the metal too, which may move all these values alike by some tenths of an eV.", "r²SCAN": {"program": "VASP, shifted towards our DFT code", "charge": -1, "energy_eV": 1.77}, "HSE06": {"program": "our DFT code", "charge": -1, "energy_eV": 1.85, "by_charge_with_fermi_level_at_valence_band_top_eV": {"+1": 1.79, "0": 2.01, "−1": 2.39}}, "rev-vdW-DF2": {"program": "VASP, shifted towards our DFT code", "charge": -1, "energy_eV": 1.46}, "agreement": {"on_the_sign": "they agree", "spread_eV": 0.39, "spread_as_percent_of_the_mean_size": 23}}, "explaining_quantities": {"about": "These are for the first supercell, and the charges that came out stable, except those whose energy is only an estimate. Each functional relaxes from the last one's structure, and stops once it's predicted to gain under 8 meV more (16 in r²SCAN, after its first step), so distances may be a few hundredths of an Å off its own minimum, or still the last one's. One k-point can split bonds that should be equal, by as much as 6% for a soft centre in a narrow gap, and so a splitting of that size doesn't show a real distortion. A guest's move off its site may be false too. Orbitals are Kohn–Sham ones at the supercell's one k-point, which misses the band edges, and count from that functional's own valence-band top with no correction for the cell's charge, so they aren't transition levels. The nearest atoms needn't all be bonded.", "host_band_edges_on_r²SCAN's_structure_with_the_mean_potentials_aligned": {"r²SCAN": {"valence_band_top_eV": 0.0, "conduction_band_bottom_eV": 0.78}, "HSE06": {"valence_band_top_eV": -0.21, "conduction_band_bottom_eV": 0.89}}, "host_static_permittivity_in_r²SCAN_principal_values": [13.0, 13.0, 13.0], "r²SCAN": {"moments_and_shares": "within VASP's atomic spheres", "nearest_atoms_of_the_replaced_atom_Å": {"Ge": [2.4, 2.4, 2.41, 2.4]}, "by_charge": {"+1": {"nearest_atoms_Å": {"Ge": [2.67, 2.67, 2.83, 2.83]}, "largest_move_of_a_host_atom_Å": 0.68, "the_cell's_moment_μB": 0, "highest_filled_orbital": {"eV": -0.37, "percent_on_the_guest": 4}, "lowest_empty_orbital": {"eV": 0.78, "percent_on_the_guest": 23}}, "0": {"nearest_atoms_Å": {"Ge": [2.68, 2.78, 2.79, 2.8], "Si": [3.25, 3.26]}, "guest_off_its_site_Å": 0.96, "largest_move_of_a_host_atom_Å": 1.15, "the_cell's_moment_μB": 1, "moment_on_the_guest_μB": 0.12, "highest_filled_orbital": {"eV": 0.2, "percent_on_the_guest": 17}, "lowest_empty_orbital": {"eV": 0.58, "percent_on_the_guest": 19}}, "-1": {"nearest_atoms_Å": {"Ge": [2.72, 2.8, 2.81, 2.89], "Si": [3.14, 3.16, 3.33]}, "largest_move_of_a_host_atom_Å": 1.48, "the_cell's_moment_μB": 0, "highest_filled_orbital": {"eV": 0.04, "percent_on_the_guest": 12}, "lowest_empty_orbital": {"eV": 1.12, "percent_on_the_guest": 31}}}}, "HSE06": {"moments_and_shares": "Hirshfeld's and Voronoi's, in our DFT code", "nearest_atoms_of_the_replaced_atom_Å": {"Ge": [2.4, 2.4, 2.41, 2.4]}, "by_charge": {"+1": {"nearest_atoms_Å": {"Ge": [2.69, 2.69, 2.87, 2.87], "Si": [3.36, 3.36, 3.36, 3.36]}, "largest_move_of_a_host_atom_Å": 0.71, "the_cell's_moment_μB": 0, "highest_filled_orbital": {"eV": -0.43, "percent_on_the_guest": 12}, "lowest_empty_orbital": {"eV": 1.13, "percent_on_the_guest": 7}}, "0": {"nearest_atoms_Å": {"Ge": [2.69, 2.77, 2.84, 2.85], "Si": [3.24, 3.25]}, "guest_off_its_site_Å": 0.99, "largest_move_of_a_host_atom_Å": 1.16, "the_cell's_moment_μB": 1, "moment_on_the_guest_μB": 0.07, "highest_filled_orbital": {"eV": 0.24, "percent_on_the_guest": 6}, "lowest_empty_orbital": {"eV": 0.9, "percent_on_the_guest": 6}}, "-1": {"nearest_atoms_Å": {"Ge": [2.75, 2.82, 2.84, 2.87], "Si": [3.13, 3.15, 3.32]}, "largest_move_of_a_host_atom_Å": 1.49, "the_cell's_moment_μB": 0, "highest_filled_orbital": {"eV": 0.05, "percent_on_the_guest": 5}, "lowest_empty_orbital": {"eV": 1.48, "percent_on_the_guest": 14}}}}, "DD-RSH-CAM": {"moments_and_shares": "Hirshfeld's and Voronoi's, in our DFT code", "nearest_atoms_of_the_replaced_atom_Å": {"Ge": [2.4, 2.4, 2.41, 2.4]}, "by_charge": {"+1": {"nearest_atoms_Å": {"Ge": [2.7, 2.7, 2.87, 2.87], "Si": [3.33, 3.33, 3.33, 3.33]}, "guest_off_its_site_Å": 1.09, "largest_move_of_a_host_atom_Å": 0.73, "the_cell's_moment_μB": 0, "highest_filled_orbital": {"eV": -0.41, "percent_on_the_guest": 1}, "lowest_empty_orbital": {"eV": 1.13, "percent_on_the_guest": 6}}, "0": {"nearest_atoms_Å": {"Ge": [2.7, 2.78, 2.85, 2.86], "Si": [3.19, 3.2]}, "guest_off_its_site_Å": 1.06, "largest_move_of_a_host_atom_Å": 1.2, "the_cell's_moment_μB": 1, "moment_on_the_guest_μB": 0.07, "highest_filled_orbital": {"eV": 0.24, "percent_on_the_guest": 6}, "lowest_empty_orbital": {"eV": 0.86, "percent_on_the_guest": 6}}, "-1": {"nearest_atoms_Å": {"Ge": [2.76, 2.83, 2.85, 2.87], "Si": [3.11, 3.13, 3.31]}, "largest_move_of_a_host_atom_Å": 1.51, "the_cell's_moment_μB": 0, "highest_filled_orbital": {"eV": 0.03, "percent_on_the_guest": 5}, "lowest_empty_orbital": {"eV": 1.38, "percent_on_the_guest": 15}}}}}, "structure": {"host": {"relaxed_in": "r²SCAN", "relaxed_by": "our DFT code", "cell": {"a": 5.547}, "sites": [["Ge", "4a", 0, 0, 0], ["Si", "4c", 0.25, 0.25, 0.25]], "starting_structure": "a calculated one from the Materials Project"}, "defect_in_r²SCAN": {"supercell_vectors_Å": [[-8.32, 0.0, 8.32], [0.0, 8.32, 8.32], [-8.32, 8.32, 0.0]], "the_16_nearest_atoms_from_the_guest_by_charge_Å": {"+1": [["Ge", -1.84, 0.56, 1.84], ["Ge", 1.84, 0.56, -1.84], ["Ge", -1.25, -2.21, -1.24], ["Ge", 1.24, -2.22, 1.25], ["Si", 2.87, 1.76, -0.03], ["Si", -2.87, 1.76, 0.03], ["Si", 0.03, 1.76, -2.87], ["Si", -0.04, 1.76, 2.88], ["Ge", 1.34, 3.05, 1.35], ["Ge", -1.35, 3.05, -1.34], ["Si", 2.74, -1.06, 2.75], ["Si", -2.75, -1.06, -2.74], ["Si", 2.89, -1.2, -2.89], ["Si", -2.9, -1.19, 2.9], ["Ge", -1.4, 0.33, -4.17], ["Ge", 4.17, 0.33, 1.4]], "0": [["Ge", -1.84, 0.53, 1.87], ["Ge", 1.81, 1.1, -1.79], ["Ge", -1.5, -2.13, -1.02], ["Ge", 1.04, -2.12, 1.51], ["Si", -0.3, 1.96, -2.57], ["Si", 2.58, 1.96, 0.33], ["Si", -3.09, 1.89, 0.33], ["Si", -0.32, 1.89, 3.11], ["Si", 2.51, -1.04, -2.49], ["Ge", -1.66, 3.25, -1.05], ["Ge", 1.07, 3.25, 1.69], ["Si", -3.02, -0.93, -2.46], ["Si", 2.48, -0.93, 3.04], ["Ge", -1.68, 0.48, -3.88], ["Ge", 3.9, 0.48, 1.7], ["Si", -0.31, -3.63, -2.44]], "-1": [["Ge", -1.85, 0.6, 1.9], ["Ge", -1.71, -2.06, -0.81], ["Ge", 0.85, -2.04, 1.73], ["Ge", 1.77, 1.48, -1.73], ["Si", -0.54, 2.08, -2.29], ["Si", 2.32, 2.07, 0.58], ["Si", 2.29, -0.85, -2.26], ["Si", -3.27, 2.01, 0.57], ["Si", -0.53, 2.01, 3.32], ["Ge", -1.9, 3.4, -0.83], ["Si", -3.22, -0.82, -2.24], ["Ge", 0.86, 3.4, 1.95], ["Si", 2.28, -0.81, 3.26], ["Ge", -1.88, 0.61, -3.64], ["Ge", 3.69, 0.61, 1.92], ["Si", -0.51, -3.53, -2.25]]}}}, "notes": {"on all the methods": ["Charges from +1 to −1 were calculated, in a supercell of 54 atoms whose images lie 11.8 Å apart. There, at one mean-value k-point, away from Γ, VASP relaxed 51 defect structures with PBEsol, and then, with r²SCAN, the best at each charge that the defect held. A relaxation stops, often at its first step in the second functional, once it is predicted to gain under 4 meV more in the first or 8 meV in the second (16 after its first step), and that gain is counted. One that runs out of steps may have up to 50 meV left. The size correction (after Kumagai and Oba) uses a static permittivity of 13.0. Of the structures in PBEsol, 36 began from random distortions, at charges of +1, 0 and −1. Where PBEsol left other forms near the best there, the lowest few were relaxed in r²SCAN too. Last, five in PBEsol began from the best structure of a nearby charge. That stage found no clearly lower state that is counted.", "The 4f electrons of Er are held in the core, so any band edge, level or trapping that they would bring is left out.", "This Er has no valence electron left to give once the defect's charge is −1, so at +1 the further holes are on the host's atoms.", "At a charge of +1 and 0 the larger supercell changed the energy by far more than is usual, so the two cells may have relaxed to different structures, and the energies and levels there are less sure.", "Only the nearest neighbours are listed, so longer bonds may be left out.", "Every value leaves out spin–orbit coupling, which in r²SCAN narrows the host's gap by 0.06 eV (7%).", "The host was relaxed with its symmetry kept. On a coarser k-mesh that both codes took, VASP's gap with the supercell's PAW files differs from our DFT code's in HSE06 by +0.009 eV (+0.9%), and in DD-RSH-CAM by +0.058 eV (+5.8%). The conduction-band bottom is set by our DFT code's gap, so depths below it from VASP's cells would change by as much against VASP's own.", "DD-RSH-CAM's share of exact exchange comes from the electronic permittivity in r²SCAN, and wasn't made self-consistent. Fitted to the screening in the random-phase approximation on r²SCAN's bands, its inverse range is 1.22 Å⁻¹.", "The search can still miss a lower structure. In 91 settled defects of a random sample, twelve further random starting structures at each charge that they held lowered the least energy at some Fermi level by over 0.1 eV in 11, in r²SCAN's first supercell. The median of those falls was 0.4 eV (17% of the gap), and the largest 1.9 eV. Counting unstable charges too, 27 of 424 states fell by over 0.1 eV. This record's values include no such further random structures.", "To scale any error here, 0.1 eV is 9.1% of this crystal's gap in HSE06. The tests and other runs of ours that the methods' notes cite mostly used earlier builds of the programs."], "on r²SCAN": ["Aligned by the mean electrostatic potential, HSE06's valence-band top lies 0.21 eV below r²SCAN's, and its conduction-band bottom 0.11 eV above r²SCAN's, whose gap is 0.78 eV with the supercell's settings. Unless it is said below, a deep level stays put while those edges move, so its depth changes by that edge's shift.", "With r²SCAN, VASP also relaxed the states that are stable or nearly so in a larger supercell, of 128 atoms whose images lie 15.7 Å apart, and corrected them likewise. That changed their energies by +0.92 eV at +1, +0.51 eV at 0 and +0.35 eV at −1. In that cell they and the perfect crystal were last relaxed with four k-points in place of one, which by itself changed their energies by up to 0.42 eV. The results include those changes, while the structures and the relaxation that follows a capture are the first cell's. Any other charge takes the change of the nearest one that was repeated. Counting from the valence-band top, the first cell alone gave (+1/−1) at 0.66 eV. A still larger cell might move (+1/0), (0/−1) and the formation energy by up to as much again, either way.", "At a charge of −1, it has 4 Ge at 2.72 to 2.89 Å and 2 Si at 3.15 Å, where Si had 4 Ge at 2.40 Å, and lies 1.0 Å off the site, and one Ge atom has moved 1.5 Å away from the defect's site, and two Ge have formed a bond of 2.88 Å. At a charge of 0, with one unpaired electron and 46% of the atoms' spin on one Ge and one Er, it has 4 Ge at 2.68 to 2.80 Å and 2 Si at 3.25 Å, where Si had 4 Ge at 2.40 Å, and lies 1.0 Å off the site, and one Ge atom has moved 1.1 Å away from the defect's site. At a charge of +1, it has 4 Ge at 2.67 to 2.83 Å, where Si had 4 Ge at 2.40 Å, and lies 1.0 Å off the site.", "At a charge of 0 the defect can capture an electron from the conduction-band bottom, which frees 0.61 eV. The atoms then move, by 5.7 amu^½ Å in mass-weighted distance, and give 0.25 eV to phonons, so the emission peaks at 0.37 eV. By the forces that set off that motion, the phonons' mean energy is 17 meV, and so the Huang–Rhys factor is 15. That makes the band 0.15 eV wide at half its height in the cold, and 0.27 eV at 300 K. The two states' parabolas cross 0.14 eV up, which is the classical barrier to capture without light. Any error in HSE06's gap passes into these energies. Stiff modes rule the phonons' mean energy, so the Huang–Rhys factor is a lower bound. This isn't the light of a transition within Er's own d or f shells, which wasn't calculated. In our tests of an earlier version of this method in GaN, emission peaks were 0.15 to 0.9 eV too low, or 4 to 26% of its gap.", "The charge 0 is stable by only 0.10 eV, which is within this method's error, so it may not be stable at all.", "The formation energies count from the elements at 0 K, and not from a real growth, since a compound that limits that is held out so that predictions can be checked on it. So they don't tell how readily the defect forms, and may be below zero."], "on HSE06": ["Our DFT code then relaxed the perfect cell and three of the defect's structures in HSE06, on the same lattice. The perfect cell's atoms hardly moved. The valence-band top is the perfect cell's highest level, moved by HSE06's step from its k-point to the true top, and the gap of 1.1 eV is HSE06's by our DFT code.", "At each structure's end our DFT code searched for a lower electronic state, with the net spin free. The atoms were held in that search, so it can miss a state that is lower only once they have moved. For the states that count it found none more than 0.03 eV lower.", "With r²SCAN, VASP also relaxed the states that are stable or nearly so in a larger supercell, of 128 atoms whose images lie 15.7 Å apart, and corrected them likewise. That changed their energies by +0.92 eV at +1, +0.51 eV at 0 and +0.35 eV at −1. In that cell they and the perfect crystal were last relaxed with four k-points in place of one, which by itself changed their energies by up to 0.42 eV. HSE06 wasn't run in that cell, and its energies at those charges are given the same changes. A still larger cell might move a level by up to as much again, either way. Any other charge takes the change of the nearest one that was repeated.", "As the Fermi level rises through the gap, the defect's charge goes from +1 to 0, then −1. (+1/0) lies 0.22 eV above the valence-band top and 0.87 eV below the conduction-band bottom. (0/−1) lies 0.38 eV above the valence-band top and 0.71 eV below the conduction-band bottom.", "Counting from the valence-band top, the study from r²SCAN's energies, in the same gap, has (+1/0) at 0.28 eV; (0/−1) at 0.48 eV.", "At a charge of −1, it has 4 Ge at 2.75 to 2.87 Å and 3 Si at 3.13 to 3.32 Å, where Si had 4 Ge at 2.40 Å, and lies 1.1 Å off the site, and one Ge atom has moved 1.5 Å away from the defect's site. At a charge of 0, with one unpaired electron, it has 4 Ge at 2.69 to 2.85 Å and 2 Si at 3.25 Å, where Si had 4 Ge at 2.40 Å, and lies 1.0 Å off the site, and one Ge atom has moved 1.2 Å away from the defect's site. At a charge of +1, it has 4 Ge at 2.69 to 2.87 Å, where Si had 4 Ge at 2.40 Å, and lies 1.0 Å off the site, and 2 Ge atoms have moved 0.7 Å away from the defect's site.", "The defect's own relaxation in HSE06 gained 0.01 eV at +1, 0.01 eV at 0 and 0.01 eV at −1.", "At a charge of 0 the defect can capture an electron from the conduction-band bottom, which frees 0.71 eV. The atoms then move, by 6.0 amu^½ Å in mass-weighted distance, and give 0.33 eV to phonons, so the emission peaks at 0.38 eV. By the forces that set off that motion, the phonons' mean energy is 17 meV, and so the Huang–Rhys factor is 19. That makes the band 0.18 eV wide at half its height in the cold, and 0.31 eV at 300 K. The two states' parabolas cross 0.11 eV up, which is the classical barrier to capture without light. Any error in HSE06's gap passes into these energies. Stiff modes rule the phonons' mean energy, so the Huang–Rhys factor is a lower bound. This isn't the light of a transition within Er's own d or f shells, which wasn't calculated. This hybrid's light, as it's calculated here, wasn't checked against measurement.", "The charge 0 is stable by only 0.08 eV, which is within this method's error, so it may not be stable at all."], "on DD-RSH-CAM": ["Our DFT code then relaxed the perfect cell and three of the defect's structures in DD-RSH-CAM, on the same lattice. The perfect cell's atoms hardly moved. The valence-band top is the perfect cell's highest level, moved by DD-RSH-CAM's step from its k-point to the true top, and the gap of 1.0 eV is DD-RSH-CAM's by our DFT code. DD-RSH-CAM's share of exact exchange falls from 100% at short range to 8% at long range, which is the inverse of the crystal's electronic permittivity, and is half way between at 0.4 Å.", "At each structure's end our DFT code searched for a lower electronic state, with the net spin free. The atoms were held in that search, so it can miss a state that is lower only once they have moved. For the states that count it found none more than 0.03 eV lower.", "With r²SCAN, VASP also relaxed the states that are stable or nearly so in a larger supercell, of 128 atoms whose images lie 15.7 Å apart, and corrected them likewise. That changed their energies by +0.92 eV at +1, +0.51 eV at 0 and +0.35 eV at −1. In that cell they and the perfect crystal were last relaxed with four k-points in place of one, which by itself changed their energies by up to 0.42 eV. DD-RSH-CAM wasn't run in that cell, and its energies at those charges are given the same changes. A still larger cell might move a level by up to as much again, either way. Any other charge takes the change of the nearest one that was repeated.", "As the Fermi level rises through the gap, the defect's charge goes from +1 to 0, then −1. (+1/0) lies 0.21 eV above the valence-band top and 0.80 eV below the conduction-band bottom. (0/−1) lies 0.34 eV above the valence-band top and 0.66 eV below the conduction-band bottom.", "Counting from the valence-band top, the study from r²SCAN's energies, in HSE06's gap of 1.1 eV, has (+1/0) at 0.28 eV; (0/−1) at 0.48 eV. That puts (+1/0) 0.82 eV and (0/−1) 0.61 eV below HSE06's conduction-band bottom.", "At a charge of −1, it has 4 Ge at 2.76 to 2.87 Å and 3 Si at 3.11 to 3.31 Å, where Si had 4 Ge at 2.40 Å, and lies 1.1 Å off the site, and one Ge atom has moved 1.5 Å away from the defect's site, and two Ge have formed a bond of 2.87 Å. At a charge of 0, with one unpaired electron, it has 4 Ge at 2.70 to 2.86 Å and 2 Si at 3.20 Å, where Si had 4 Ge at 2.40 Å, and lies 1.1 Å off the site, and one Ge atom has moved 1.2 Å away from the defect's site. At a charge of +1, it has 4 Ge at 2.70 to 2.87 Å, where Si had 4 Ge at 2.40 Å, and lies 1.1 Å off the site, and 2 Ge atoms have moved 0.7 Å away from the defect's site.", "The defect's own relaxation in DD-RSH-CAM gained 0.04 eV at +1, 0.04 eV at 0 and 0.02 eV at −1.", "At a charge of 0 the defect can capture an electron from the conduction-band bottom, which frees 0.66 eV. The atoms then move, by 6.3 amu^½ Å in mass-weighted distance, and give 0.31 eV to phonons, so the emission peaks at 0.35 eV. By the forces that set off that motion, the phonons' mean energy is 16 meV, and so the Huang–Rhys factor is 20. That makes the band 0.17 eV wide at half its height in the cold, and 0.30 eV at 300 K. The two states' parabolas cross 0.10 eV up, which is the classical barrier to capture without light. Any error in DD-RSH-CAM's gap passes into these energies. Stiff modes rule the phonons' mean energy, so the Huang–Rhys factor is a lower bound. This isn't the light of a transition within Er's own d or f shells, which wasn't calculated. This hybrid's light, as it's calculated here, wasn't checked against measurement.", "The charge 0 is stable by only 0.07 eV, which is within this method's error, so it may not be stable at all."]}, "run_times": ["HSE06 single point, with a search for lower states, in our DFT code (54 atoms): 322 s on 8 vCPUs (AMD EPYC).", "HSE06 relaxation, with a search for lower states, in our DFT code (54 atoms): 127 s on 8 vCPUs (AMD EPYC).", "HSE06 band edges of the host in our DFT code (2 atoms): 5 s on 16 vCPUs (AMD EPYC).", "HSE06 relaxation, with a search for lower states, in our DFT code, 3 runs (54 atoms): 14 to 22 s each on one H200.", "DD-RSH-CAM single point, with a search for lower states, in our DFT code (54 atoms): 313 s on 8 vCPUs (AMD EPYC).", "DD-RSH-CAM relaxation, with a search for lower states, in our DFT code (54 atoms): 155 s on 8 vCPUs (AMD EPYC).", "DD-RSH-CAM band edges of the host in our DFT code (2 atoms): 14 s on 16 vCPUs (AMD EPYC).", "DD-RSH-CAM relaxation, with a search for lower states, in our DFT code, 3 runs (54 atoms): 20 to 31 s each on one H200.", "HSE06 single point, with a search for lower states, in our DFT code (54 atoms): 13 s on one H200.", "DD-RSH-CAM single point, with a search for lower states, in our DFT code (54 atoms): 17 s on one H200.", "HSE06 single point of a reference in our DFT code, 2 runs (2 atoms): 9 to 21 s each on 8 vCPUs (AMD EPYC).", "r²SCAN single point, with a search for lower states, in our DFT code, 4 runs (54 atoms): 63 to 121 s each on 8 vCPUs (AMD EPYC, Intel Xeon).", "r²SCAN single point of a reference in our DFT code, 2 runs (2 atoms): 3 to 5 s each on 8 vCPUs (AMD EPYC).", "G₀W₀ of the host in our DFT code (2 atoms): 8 s on 16 vCPUs (AMD EPYC).", "G₀W₀ of a doped supercell in our DFT code, 2 runs (54 atoms): 58 to 76 s each on 16 vCPUs (AMD EPYC, Intel Xeon)."]}